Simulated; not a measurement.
{"material": "amorphous SiO₂/largely crystalline HfO₂ with an oxide layer of 75% Rb and 25% Nb", "family": "dipole layers between amorphous silica and largely crystalline hafnia", "design": {"dopant": "Nb", "codopant": "Rb", "share": 75}, "added_cations_1e14_per_cm2": {"Nb": 1.81, "Rb": 5.44}, "method": "Learned potentials made this structure. NEP89 quenched the two films, and PET-MAD relaxed them, and then, with every mass set to 25 u, melted the middle of the stack at 5000 K, held it at 3200 K for 4.5 ps, cooled it to 1400 K in 9 ps and then to 100 K, and relaxed it. r²SCAN at 500 eV (PAW, Γ point, dipole correction) then relaxed it for up to 12 steps, towards 0.12 eV/Å. Atoms tagged 0 stayed where the potentials put them, and those tagged 2 moved as one body. The undoped stacks' and crystalline oxides' values were calculated beforehand in the DFT code, with the same PAW files. A threshold shift is the vacuum step of a blank, which is the same stack with a layer of HfO₂, less this stack's.", "check_against_measurements": "This method missed its check: for six elements, differences between mean shifts were 0.32 V off, where 0.25 was allowed and predicting no change gives 0.44. That supports a large change's direction, and not its size. The other quantities are unchecked. No measured shift was compared for Nb. No measured shift was compared for Rb.", "limits": "There is no silicon channel, gate metal or fixed charge, and the layer was put at the interface by hand. The potentials have no explicit long-range electrostatics. PET-MAD's energies favour large dipoles more than r²SCAN's do, so it probably exaggerates differences between layers. The slab's free faces can set its gap. The melt's height is fixed by an assumed volume for each oxide, which the added thickness mostly repeats.", "note": "This is one small glass. Its step scatters from glass to glass by 0.6 to 1.2 V, depending on the layer, so only the mean of many is a prediction. A state's shares are as the DFT code divides it among the atoms, and another division would give other shares.", "zero_of_the_shifts": "The blank only adds HfO₂ to HfO₂, which should shift nothing, yet its vacuum step lies 0.26 ± 0.05 V from that of the stack with no layer, for an unknown cause. So the zero of these shifts is unsure by about that much, and those from the blank were mostly more negative than the measured ones.", "threshold_shift_of_all_cells_V": {"mean": -1.664, "standard_error": 0.115, "cells": 126, "mean_from_the_stack_with_no_layer": -1.396}, "r2SCAN": {"vacuum_step_hafnia_less_silica_eV": 2.639, "slab_gap_eV": 1.538, "highest_filled_state_shares": {"Si": 0.0, "O": 0.94, "Hf": 0.04, "Nb": 0.01, "Rb": 0.01}, "lowest_empty_state_shares": {"Si": 0.21, "O": 0.71, "Hf": 0.0, "Nb": 0.0, "Rb": 0.08}, "threshold_shift_V": -4.944, "largest_force_left_eV_per_angstrom": 0.095, "dopants": {"Nb": {"effective_coordination_number": 4.96, "oxygen_bond_angstrom": 1.95, "share_of_its_oxygens_on_Si": 0.5, "share_of_its_oxygens_on_Hf": 0.58}, "Rb": {"effective_coordination_number": 5.82, "oxygen_bond_angstrom": 2.944, "share_of_its_oxygens_on_Si": 0.61, "share_of_its_oxygens_on_Hf": 0.44}}, "Si_O_Si_bridges": 45, "oxygens_on_one_Si": 7, "O_O_bonds": 0}, "structure_from_the_learned_potentials": {"cell_angstrom": [10.5, 10.5, 30.0], "elements": "Si O Si Si Si O O Si O O Si O O O O O Si O Si O O O O Si O Si Si O O O O Si O O O Si Si Si O O O Si Si Si Si O Si O O O O O O Si O O Si O O O O O O O O O Si O O Si O O Hf Hf O O O O Hf O Hf O O O O O O O Hf O O O O Hf Hf O O O Hf Hf O O Hf Hf O O O Hf O O O O O O O Hf Hf O Hf O O O O O O O O Hf O Hf O Hf Hf O O Hf O Hf O Hf O Hf Hf O Nb O O O O O Rb O Rb Rb Rb O Rb Rb Nb O", "tags": "0001010000011000011101010110001101000011101101101010110000110100111010112122212111221112112122221221222122112211222122111122111212112112212211111111111111111111", "positions_angstrom": [[4.517, 4.554, 6.43], [3.075, 4.313, 7.124], [4.161, 9.939, 6.447], [8.389, 8.03, 12.789], [8.043, 7.101, 6.513], [4.374, 0.621, 10.444], [4.951, 3.144, 5.774], [3.866, 0.668, 8.928], [1.1, 3.578, 8.79], [8.564, 9.489, 8.879], [5.426, 1.963, 6.791], [10.443, 8.18, 10.154], [0.265, 1.921, 12.815], [9.339, 2.092, 8.518], [1.422, 2.11, 6.683], [8.844, 5.83, 5.916], [1.598, 0.598, 7.264], [8.299, 1.253, 12.414], [4.989, 10.028, 11.508], [10.038, 0.342, 10.696], [9.036, 8.365, 6.575], [5.598, 8.772, 10.666], [6.899, 2.22, 7.356], [10.081, 5.701, 13.59], [2.257, 0.732, 8.742], [5.837, 7.237, 11.199], [9.329, 9.408, 10.316], [7.51, 6.721, 8.01], [4.508, 1.939, 8.145], [8.569, 0.456, 6.622], [2.059, 7.609, 11.374], [0.448, 7.528, 11.596], [5.689, 4.797, 7.537], [9.503, 10.441, 17.148], [2.621, 10.382, 6.228], [6.006, 6.187, 8.309], [9.541, 4.578, 6.632], [8.461, 1.982, 7.137], [7.877, 9.245, 13.774], [5.817, 6.214, 9.903], [8.224, 8.935, 11.338], [9.264, 9.726, 7.411], [2.801, 3.559, 15.455], [3.278, 7.877, 12.44], [1.624, 3.633, 7.237], [10.173, 8.398, 12.703], [9.675, 1.631, 11.643], [5.227, 0.574, 5.976], [7.049, 7.072, 12.223], [0.638, 4.596, 6.373], [1.38, 3.058, 14.825], [5.017, 7.252, 7.588], [0.09, 5.97, 11.975], [7.378, 0.28, 13.428], [9.304, 4.631, 8.266], [4.519, 5.859, 5.439], [5.155, 7.275, 5.962], [0.322, 10.137, 7.456], [8.802, 6.694, 13.807], [5.985, 0.221, 12.539], [6.736, 7.377, 5.578], [2.763, 7.633, 13.895], [4.384, 8.617, 5.541], [4.37, 9.854, 8.087], [5.425, 4.886, 19.9], [9.798, 3.062, 10.727], [10.415, 2.745, 14.241], [8.979, 3.137, 6.115], [4.453, 6.854, 11.984], [10.008, 3.449, 9.15], [0.813, 5.915, 14.566], [9.651, 4.122, 13.724], [3.658, 2.989, 23.041], [1.792, 7.091, 20.348], [8.901, 1.578, 22.555], [3.66, 1.617, 24.515], [1.911, 4.107, 22.738], [3.437, 0.66, 19.732], [0.159, 2.992, 23.036], [8.749, 10.251, 19.829], [7.167, 9.27, 19.05], [0.117, 8.167, 20.889], [5.406, 1.578, 22.555], [3.656, 6.877, 24.486], [5.596, 4.668, 17.346], [8.14, 5.253, 19.149], [6.083, 10.306, 20.259], [1.913, 9.364, 22.727], [5.308, 6.804, 20.342], [3.684, 2.885, 21.023], [7.158, 4.437, 24.559], [2.432, 2.926, 18.645], [3.655, 4.435, 24.561], [0.161, 8.247, 23.007], [5.406, 5.585, 24.125], [8.907, 4.104, 22.744], [8.652, 2.23, 18.582], [3.664, 9.673, 24.545], [8.911, 0.322, 24.132], [0.092, 9.707, 18.734], [5.406, 4.105, 22.749], [0.16, 4.437, 24.554], [7.161, 8.244, 23.011], [1.946, 1.998, 20.367], [0.158, 6.877, 24.479], [5.404, 6.832, 22.533], [0.374, 5.793, 19.897], [9.094, 6.722, 20.166], [5.416, 9.362, 22.73], [1.91, 6.837, 22.529], [0.5, 0.588, 20.103], [7.141, 2.599, 20.731], [7.156, 1.619, 24.516], [0.162, 9.674, 24.545], [0.16, 1.618, 24.506], [9.087, 1.617, 20.41], [3.662, 8.244, 23.008], [7.156, 6.877, 24.487], [5.226, 1.53, 20.437], [5.516, 7.902, 18.626], [3.592, 2.3, 16.031], [2.601, 4.696, 16.653], [8.902, 6.833, 22.529], [7.165, 9.674, 24.55], [7.157, 7.712, 20.741], [3.692, 7.856, 20.958], [6.922, 0.062, 17.487], [1.91, 5.585, 24.117], [1.492, 0.356, 17.632], [7.156, 2.991, 23.042], [0.136, 2.911, 20.925], [3.279, 1.043, 17.686], [8.908, 5.585, 24.12], [4.269, 6.952, 16.147], [7.493, 3.014, 16.712], [5.413, 0.323, 24.134], [1.914, 1.58, 22.553], [4.013, 4.348, 18.432], [8.911, 9.362, 22.728], [1.914, 0.323, 24.131], [4.002, 9.812, 17.076], [6.989, 3.705, 18.614], [3.559, 8.066, 17.758], [3.322, 6.211, 19.032], [8.155, 1.218, 16.65], [5.182, 2.467, 18.658], [7.176, 0.967, 14.842], [3.715, 9.436, 12.316], [1.832, 7.476, 16.577], [9.624, 1.882, 15.284], [2.33, 3.983, 11.913], [3.442, 4.564, 14.344], [2.142, 7.57, 8.454], [0.931, 9.895, 15.037], [7.081, 6.9, 16.346], [8.976, 8.028, 18.654], [0.007, 4.202, 17.679], [6.122, 3.652, 14.578], [2.661, 6.377, 15.397], [1.824, 8.496, 18.908]]}, "structure_after_r2SCAN": {"cell_angstrom": [10.5, 10.5, 30.0], "elements": "Si O Si Si Si O O Si O O Si O O O O O Si O Si O O O O Si O Si Si O O O O Si O O O Si Si Si O O O Si Si Si Si O Si O O O O O O Si O O Si O O O O O O O O O Si O O Si O O Hf Hf O O O O Hf O Hf O O O O O O O Hf O O O O Hf Hf O O O Hf Hf O O Hf Hf O O O Hf O O O O O O O Hf Hf O Hf O O O O O O O O Hf O Hf O Hf Hf O O Hf O Hf O Hf O Hf Hf O Nb O O O O O Rb O Rb Rb Rb O Rb Rb Nb O", "tags": "0001010000011000011101010110001101000011101101101010110000110100111010112122212111221112112122221221222122112211222122111122111212112112212211111111111111111111", "positions_angstrom": [[4.517, 4.554, 6.43], [3.075, 4.313, 7.124], [4.161, 9.939, 6.447], [8.246, 8.125, 12.839], [8.043, 7.101, 6.513], [4.364, 0.66, 10.426], [4.951, 3.144, 5.774], [3.866, 0.668, 8.928], [1.1, 3.578, 8.79], [8.564, 9.489, 8.879], [5.426, 1.963, 6.791], [10.428, 8.28, 10.199], [-0.006, 2.002, 12.903], [9.339, 2.092, 8.518], [1.422, 2.11, 6.683], [8.844, 5.83, 5.916], [1.598, 0.598, 7.264], [8.046, 1.333, 12.331], [4.862, 10.011, 11.488], [9.906, 0.413, 10.745], [9.036, 8.365, 6.575], [5.507, 8.786, 10.612], [6.899, 2.22, 7.356], [9.856, 5.799, 13.573], [2.257, 0.732, 8.742], [5.738, 7.266, 11.194], [9.263, 9.455, 10.36], [7.51, 6.721, 8.01], [4.508, 1.939, 8.145], [8.569, 0.456, 6.622], [1.864, 7.41, 11.543], [0.254, 7.539, 11.655], [5.689, 4.797, 7.537], [9.141, 10.637, 17.265], [2.621, 10.382, 6.228], [6.006, 6.187, 8.309], [9.541, 4.578, 6.632], [8.461, 1.982, 7.137], [7.764, 9.39, 13.759], [5.81, 6.223, 9.896], [8.124, 8.921, 11.31], [9.264, 9.726, 7.411], [2.552, 3.691, 15.522], [3.151, 7.848, 12.461], [1.624, 3.633, 7.237], [10.033, 8.473, 12.736], [9.485, 1.7, 11.683], [5.227, 0.574, 5.976], [6.887, 7.162, 12.281], [0.638, 4.596, 6.373], [1.15, 3.226, 14.804], [5.017, 7.252, 7.588], [-0.331, 6.035, 11.895], [7.179, 0.396, 13.455], [9.304, 4.631, 8.266], [4.519, 5.859, 5.439], [5.155, 7.275, 5.962], [0.322, 10.137, 7.456], [8.625, 6.824, 13.884], [5.782, 0.182, 12.584], [6.736, 7.377, 5.578], [2.852, 7.738, 13.974], [4.384, 8.617, 5.541], [4.37, 9.854, 8.087], [5.113, 5.138, 19.974], [9.712, 3.101, 10.711], [10.166, 2.872, 14.316], [8.979, 3.137, 6.115], [4.306, 6.857, 11.863], [10.008, 3.449, 9.15], [0.723, 6.062, 14.324], [9.405, 4.241, 13.764], [3.269, 3.296, 23.068], [1.415, 7.325, 20.404], [8.512, 1.886, 22.583], [3.271, 1.924, 24.542], [1.522, 4.414, 22.766], [3.059, 0.89, 19.83], [-0.23, 3.3, 23.064], [8.357, 10.478, 19.902], [6.793, 9.508, 19.088], [-0.261, 8.46, 20.875], [5.018, 1.886, 22.582], [3.267, 7.184, 24.513], [5.195, 4.831, 17.438], [7.785, 5.492, 19.159], [5.704, 10.56, 20.268], [1.524, 9.671, 22.754], [4.926, 7.06, 20.415], [3.285, 3.206, 21.014], [6.77, 4.745, 24.587], [2.059, 3.12, 18.674], [3.266, 4.742, 24.588], [-0.228, 8.554, 23.034], [5.018, 5.892, 24.152], [8.518, 4.411, 22.772], [8.315, 2.424, 18.618], [3.275, 9.98, 24.572], [8.522, 0.63, 24.16], [-0.283, 9.902, 18.899], [5.017, 4.412, 22.776], [-0.228, 4.744, 24.581], [6.772, 8.551, 23.038], [1.545, 2.234, 20.428], [-0.231, 7.184, 24.506], [5.015, 7.139, 22.56], [-0.023, 6.04, 19.991], [8.703, 6.962, 20.227], [5.027, 9.669, 22.757], [1.522, 7.144, 22.556], [0.105, 0.803, 20.254], [6.772, 2.855, 20.741], [6.767, 1.926, 24.544], [-0.226, 9.982, 24.572], [-0.229, 1.925, 24.533], [8.712, 1.844, 20.479], [3.274, 8.552, 23.036], [6.767, 7.184, 24.515], [4.842, 1.762, 20.51], [5.14, 8.14, 18.675], [3.274, 2.401, 16.092], [2.279, 4.84, 16.684], [8.514, 7.141, 22.557], [6.776, 9.981, 24.578], [6.773, 7.977, 20.769], [3.307, 8.153, 20.967], [6.544, 0.301, 17.501], [1.521, 5.892, 24.145], [1.103, 0.591, 17.789], [6.767, 3.298, 23.069], [-0.251, 3.177, 20.929], [2.9, 1.226, 17.791], [8.519, 5.892, 24.147], [4.008, 7.094, 16.283], [7.174, 3.238, 16.763], [5.024, 0.63, 24.161], [1.525, 1.888, 22.581], [3.662, 4.52, 18.612], [8.522, 9.669, 22.755], [1.525, 0.63, 24.158], [3.548, 9.982, 17.102], [6.635, 3.922, 18.681], [3.204, 8.243, 17.83], [2.943, 6.405, 19.138], [7.844, 1.43, 16.764], [4.824, 2.67, 18.729], [6.953, 1.131, 14.823], [3.492, 9.395, 12.078], [1.514, 7.581, 16.547], [9.364, 2.062, 15.381], [2.059, 4.176, 12.132], [3.264, 4.664, 14.428], [2.375, 7.764, 8.887], [0.563, 10.009, 15.251], [6.834, 6.975, 16.539], [8.586, 8.246, 18.69], [-0.312, 4.423, 17.798], [5.872, 3.793, 14.624], [2.47, 6.491, 15.474], [1.43, 8.66, 18.889]]}, "run_times": ["melt and quench of 2 cells with the learned potential PET-MAD, 64 runs (160 atoms): 2,134 to 6,205 s each on 4 vCPUs (AMD EPYC, Intel Xeon).", "r²SCAN relaxation, 126 runs (160 atoms): 122 to 906 s each on 16 vCPUs (AMD EPYC, Intel Xeon).", "HSE06 single point, 4 runs (160 atoms): 405 to 897 s each on 16 vCPUs (AMD EPYC, Intel Xeon)."]}